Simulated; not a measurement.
{"formula": "Ga2Al2As2O9", "space_group": "Pbam", "property": "point defect", "of": {"defect": "Er on As's site"}, "method": {"name": "HSE06 supercell at one k-point, with the atoms held where r²SCAN left them after a search in PBEsol, and corrected for its size, with the 4f electrons of Er held in the core, as many as Er³⁺ has", "program": "VASP 6.6.1, with our DFT code for the band gap and the permittivities, and pydefect 0.10.1 for the correction", "known_error": "This sort of defect wasn't checked systematically, but donors' levels deeper than 0.1 eV were 0.3 eV from measured ones on average, and anion vacancies' 0.5 eV; any level at which the 4f shell of Er gains or loses an electron is missing, and so is any charge that needs one; it binds localised holes less deeply than our study in r²SCAN, by up to 2 eV in the widest gaps."}, "notes": ["Charges from +2 to −2 were calculated, in a supercell of 60 atoms whose images lie 9.6 Å apart. There, at one mean-value k-point, away from Γ, VASP relaxed 16 defect structures with PBEsol, and then, with r²SCAN, the best at each charge that the defect held. A relaxation stops, often at its first step in the second functional, once it is predicted to gain under 4 meV more in the first or 8 meV in the second, and that gain is counted. One that runs out of steps may have up to 50 meV left. The size correction (after Kumagai and Oba) uses a static permittivity of 10.0 to 11.3 by axis.", "An electron that might trap itself beside it wasn't sought.", "The remaining notes are on the crystal's structure and ground state.", "The gap in r²SCAN is typically 20 to 30% too narrow, by our tests."], "caution": "Some of these results are doubtful; see the notes after them.", "structure": {"cell": {"a": 7.787, "b": 7.935, "c": 5.645}, "sites": [["Ga", "4g", 0.1559, 0.3376, 0], ["Al", "4e", 0, 0, 0.245], ["As", "4h", 0.1892, 0.6851, 0.5], ["O", "2c", 0, 0.5, 0], ["O", "4g", 0.1177, 0.8988, 0], ["O", "4h", 0.1354, 0.9082, 0.5], ["O", "8i", 0.1501, 0.1942, 0.2664]], "relaxed_in": "r²SCAN", "starting_structure": "a guess, made by putting other elements into another crystal's structure, and relaxing or resizing it with learned potentials"}, "values": {"stable_charges": null, "transition_levels": null}, "ground_state": {"method": "r²SCAN", "program": "our DFT code", "energy_above_hull_meV_per_atom": 0, "magnetic_order": "none"}, "notes_on_the_results": {"notes": ["VASP then ran HSE06 on four of the defect's structures and on the perfect cell, with the atoms held. Those are the states that were stable in r²SCAN or might become so, and the hybrid hasn't tested any other charge. The valence-band top is the perfect cell's highest level, moved by r²SCAN's step from its k-point to the true top, and the gap of 5.0 eV is HSE06's by our DFT code.", "Its levels in HSE06 aren't settled, since the study in r²SCAN, with self-interaction taken out, traps a hole on it, and the hybrid binds it less than that study does, and by under 0.6 eV if at all, on a structure from that study.", "Counting from the valence-band top, the study from r²SCAN's energies, in the same gap, has (+1/0) at 0.88 eV; (0/−2) at 4.26 eV. That study's energy at a charge of +1 isn't plain r²SCAN's, whose self-interaction tends to spread a carrier. The trapped hole's energy is taken from its orbital, as calculated in the same structure without that carrier.", "These further numbers aren't settled. By HSE06's own states, at +1, 0, −1 and −2, (+1/0) lies 0.39 eV above the valence-band top, and (0/−2) lies 0.61 eV below the conduction-band bottom."]}, "run_times": {"this_property": ["Our DFT code, r²SCAN single point (30 atoms, 24 k-points): 20 s on 4 vCPUs (Intel Xeon).", "Our DFT code, HSE06 single point with band energies (30 atoms, 16 k-points, bands at 2 k-points): 2.4 min on 16 vCPUs (Intel Xeon).", "Our DFT code, r²SCAN single point with band energies (30 atoms, 54 k-points, bands at 4 k-points): 34 s on 4 vCPUs (Intel Xeon).", "Our DFT code, r²SCAN DFPT Γ-point phonons, permittivity and Born charges with their ground state (30 atoms, 24 k-points, further k-points of its own for the field's response): 80 s on 16 vCPUs (Intel Xeon).", "pydefect, finite-size charge corrections, 24 runs: 2 to 4 s each on 4 vCPUs, summing to 59 s.", "Its runs, timed or not, include those on the perfect crystal, and the semilocal search for the defect's structures."]}}